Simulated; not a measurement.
{"formula": "LuN", "space_group": "Fm-3m", "property": "the gap and the moments in a hybrid functional", "method": {"name": "a hybrid functional, starting from the crystal as relaxed in r²SCAN", "program": "dft", "settings": {"hybrid": "r2SCAN0"}, "run_in": "r²SCAN0", "as_run": ["The DFT code calculated the crystal as relaxed in r²SCAN, with no atom moved, in r²SCAN0, which has 25% exact exchange at every range, with the rest of exchange and correlation from r²SCAN."], "in_general": "Bands and any moments are made self-consistent in the hybrid from the ground state's magnetic order, with atoms held and without spin–orbit coupling. The less a crystal screens, the more exact exchange it needs. In our tests against 125 nonmagnetic solids' measured gaps, HSE06 was mostly nearer where PBE0 gave under 5 eV, which averaged 0.5 too wide. PBE0 was nearer above. Beyond 6.5 eV both fell short. The DFT code gives the levels and the moments, and our own scripts find the band edges among them."}, "notes": ["The DFT code calculated the crystal as relaxed in r²SCAN, with no atom moved, in r²SCAN0, which has 25% exact exchange at every range, with the rest of exchange and correlation from r²SCAN."], "structure": {"cell": {"a": 4.737}, "sites": [["Lu", "4a", 0, 0, 0], ["N", "4b", 0.5, 0.5, 0.5]], "relaxed_in": "r²SCAN", "starting_structure": "a measured one from the Crystallography Open Database"}, "values": {"band_gap_by_r²SCAN0_in_eV": 1.78}, "notes_on_the_results": {"notes": ["Band gap (r²SCAN0): 1.78 eV, indirect, from Γ to X. The least direct gap is 2.54 eV, at X. r²SCAN's own gap is 0.20 eV, and its least direct gap is 0.89 eV."]}, "run_times": {"this_calculation": ["r²SCAN0 single point (2 atoms, 8×8×8 k-mesh): 4 s on 16 vCPUs (AMD EPYC).", "r²SCAN0 single point with band energies (2 atoms, 8×8×8 k-mesh, bands at 3 k-points): 8 s on 16 vCPUs (Intel Xeon).", "Together these used 3.2 vCPU-minutes."]}}